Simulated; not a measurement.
{"formula": "Y2(CO3)3", "space_group": "I2_13", "property": "electric field gradients and quadrupole couplings", "method": {"name": "r²SCAN", "program": "dft", "known_error": "In our tests on 74 crystals, 83 quadrupole couplings of various elements lay typically 10% from the measured ones, and within 25% four times in five, though small ones can be far off."}, "notes": ["The gradients are for atoms at rest. Vzz is the tensor's principal value of largest size. A coupling is the size of eQVzz/h, for the isotope's tabulated quadrupole moment Q (Stone, IAEA, INDC(NDS)-0833, 2021). A site's number counts its element's sites in the structure's order.", "The remaining notes are on the crystal's structure and ground state.", "The gap in r²SCAN is typically 20 to 30% too narrow, by our tests."], "structure": {"cell": {"a": 9.12}, "sites": [["Y", "8a", 0.0281, 0.0281, 0.0281], ["C", "12b", 0.3371, 0, 0.25], ["O", "12b", 0.4778, 0, 0.25], ["O", "24c", 0.0032, 0.3723, 0.2694]], "relaxed_in": "r²SCAN", "starting_structure": "a guess, made by putting other elements into another crystal's structure, and relaxing or resizing it with learned potentials"}, "values": {"sites": {"Y": {"Vzz_1e21_V_per_m2": 4.55, "asymmetry": 0.0}, "C": {"Vzz_1e21_V_per_m2": 2.95, "asymmetry": 0.15}, "O1": {"Vzz_1e21_V_per_m2": 10.4, "asymmetry": 0.59, "Vzz_axis": "along ⟨100⟩ (towards a neighbouring C)", "isotope": "17O", "quadrupole_coupling_size_MHz": 6.43, "highest_NQR_line_MHz": 1.82}, "O2": {"Vzz_1e21_V_per_m2": 11.0, "asymmetry": 0.61, "Vzz_axis": "towards a neighbouring C", "isotope": "17O", "quadrupole_coupling_size_MHz": 6.79, "highest_NQR_line_MHz": 1.92}}}, "ground_state": {"method": "r²SCAN", "program": "dft", "energy_above_hull_meV_per_atom": 0, "magnetic_order": "none"}, "notes_on_the_results": {"notes": ["By Löwdin's projections, O1's p orbital along the axis of Vzz holds 1.45 electrons, and the two across it 1.70 each on average; O2's p orbital along the axis of Vzz holds 1.43 electrons, and the two across it 1.71 each on average. These counts move charge from anions to cations, so they compare only between sites with like neighbours, and to about 0.03 electron. In our tests such counts followed large changes of a gradient, but not always those of about 10%."]}, "run_times": {"this_property": ["r²SCAN single point with electric field gradients (28 atoms, 5×5×5 k-mesh): 16 s on 4 vCPUs (AMD EPYC).", "r²SCAN single point (28 atoms, 5×5×5 k-mesh): 21 s on 4 vCPUs (AMD EPYC).", "Together these used 2.5 vCPU-minutes."]}}